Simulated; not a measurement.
{"formula": "BaBiF6", "space_group": "P4_2/mcm", "property": "electric field gradients and quadrupole couplings", "method": {"name": "r²SCAN", "program": "dft", "known_error": "In our tests on 74 crystals, none a known magnet or with a U, 83 quadrupole couplings lay typically 10% from the measured ones, but small ones can be far off, and in four salts with nearly degenerate d orbitals Fe's Mössbauer splittings were mostly 1.6 to 3 times too large."}, "notes": ["The gradients are for atoms at rest. Vzz is the tensor's principal value of largest size. A coupling is the size of eQVzz/h, for the isotope's tabulated quadrupole moment Q (Stone, IAEA, INDC(NDS)-0833, 2021, and for Bi arXiv:2503.19488). A site's number counts its element's sites in the structure's order. The gradients are calculated with harder PAW data than usual, which can change the gradients at elements other than Bi by about a tenth.", "Spin–orbit coupling is left out, which can move the gradients at and beside Bi. In our tests it moved some heavy elements' by next to nothing, and Bi's in Bi₂Se₃ by over half.", "The gradients are those of the magnetic state, whose order, uneven filling of the orbitals or slight distortion can give a site a gradient or an asymmetry that the structure's symmetry forbids. Where it makes a site's atoms differ, the largest is given. An NQR line leaves out the hyperfine field of that order, which would split it.", "The remaining notes are on the crystal's structure and ground state.", "r²SCAN can choose the wrong magnetic order, or give one to a crystal that really has none."], "caution": "The crystal's structure or ground state is in some doubt; see the notes after the results.", "structure": {"cell": {"a": 5.584, "c": 9.257}, "sites": [["Ba", "2b", 0, 0, 0.25], ["Bi", "2c", 0.5, 0.5, 0], ["F", "4i", 0.2241, 0.2241, 0], ["F", "8o", 0.3021, 0.3021, 0.3449]], "relaxed_in": "r²SCAN", "starting_structure": "a calculated one from the Open Quantum Materials Database"}, "values": {"sites": {"Ba": {"Vzz_1e21_V_per_m2": 7.05, "asymmetry": 0.0, "isotope": "137Ba", "quadrupole_coupling_size_MHz": 40.2, "highest_NQR_line_MHz": 20.1}, "Bi": {"Vzz_1e21_V_per_m2": -11.0, "asymmetry": 0.49, "Vzz_axis": "at right angles to c", "isotope": "209Bi", "quadrupole_coupling_size_MHz": 112, "highest_NQR_line_MHz": 18.3}, "F1": {"Vzz_1e21_V_per_m2": 11.6, "asymmetry": 0.22}, "F2": {"Vzz_1e21_V_per_m2": 12.4, "asymmetry": 0.04}}}, "ground_state": {"method": "r²SCAN", "program": "dft", "energy_above_hull_meV_per_atom": 105, "magnetic_order": "ferromagnetic", "kind_of_order_is_decided_in_this_method": false}, "notes_on_the_results": {"notes": ["By Löwdin's projections, Bi's p orbital along the axis of Vzz holds 0.43 electrons, and the two across it 0.43 each on average. These counts move charge from anions to cations, so they compare only between sites with like neighbours, and to about 0.03 electron. In our tests an imbalance of under 0.2 electron followed the gradient poorly.", "The remaining notes are on the crystal's structure and ground state.", "Learned potentials relaxed some other structures of this formula and put them higher, and DFT didn't calculate them, so one may still be lower.", "The magnetic order is undecided, since no order with opposed spins was tried.", "In r²SCAN, a gap as narrow as this crystal's is often half the real one, or less.", "By the formula's charges, its Bi has a partly filled s shell, so in the real crystal those ions may split into two valences, and have no moments. In our tests the lowest forms of BaBiO₃, SrBiO₃ and BiO₂ had two Bi sites and no moments."]}, "run_times": {"this_property": ["r²SCAN single point with electric field gradients (16 atoms, 128 k-points, spin-polarised, 800 eV cutoff): 99 s on 4 vCPUs (AMD EPYC).", "r²SCAN single point (16 atoms, 128 k-points, spin-polarised): 57 s on 4 vCPUs (AMD EPYC).", "Together these used 10 vCPU-minutes."]}}